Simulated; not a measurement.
{"formula": "CsKCd2F6", "space_group": "P4/mmm", "property": "relaxed structure and formation energy", "method": {"name": "r²SCAN", "program": "dft", "known_error": "On oxides and halides in our tests, it missed measured formation enthalpies by 0.07 eV per atom and volumes by 1% on average. Its competing phases and elements may have used any of our builds. Put on one zero, their energies agreed within 0.13 meV per atom in nine of ten, but about one magnetic run in fifty ended in another state."}, "notes": ["A learned potential took the relaxation's first steps, and DFT finished it. No distortion of lower symmetry was looked for, except any that an order of spins or orbitals brings, so the crystal may be unstable against one.", "The hull is built from a list of measured and predicted phases of these elements, in the same method. Most of those were relaxed by a learned potential and then loosely by DFT, which in a few left the potential's cell as it was.", "A label such as F1 counts that element's sites, in the structure's order.", "The formation energy is relative to bcc Cs, bcc K, hcp Cd and F₂ molecules.", "Our list of phases has no other structure of this formula, so none was compared.", "The gap of a halide in r²SCAN is typically 25 to 35% too narrow, by our tests."], "values": {"formation_energy_eV_per_atom": -2.706, "energy_above_hull_meV_per_atom": 12, "cohesive_energy_eV_per_atom": 3.6, "band_gap_eV": 4.01, "gap_is_direct": false, "least_direct_gap_eV": 5.46, "density_g_per_cm3": 4.89, "volume_Å3_per_atom": 17.36, "magnetic_order": "none", "dimensions_of_bonding": 3, "is_polar": false, "nearest_neighbours_Å": {"Cd–F": 2.19, "K–F": 3.06, "Cs–F": 3.13}, "neighbours": {"Cs": "12 F (4 at 3.13 and 8 at 3.20 Å) [CsF₁₂ cuboctahedron]", "K": "12 F (8 at 3.06 and 4 at 3.13 Å) [KF₁₂ cuboctahedron]", "Cd": "6 F (1 at 2.19, 4 at 2.22 and 1 at 2.24 Å) [CdF₆ octahedron]", "F1": "2 Cd at 2.24 Å (180° apart) and 4 Cs at 3.13 Å", "F2": "2 Cd at 2.19 Å (180° apart) and 4 K at 3.13 Å", "F3": "2 Cd at 2.22 Å (176° apart), 2 K at 3.06 Å and 2 Cs at 3.20 Å"}, "shortest_distances_of_other_pairs_Å": {"K–Cd": 3.82, "Cs–Cd": 3.85}, "lowest_mixture_of_other_formulas": [{"formula": "CsCdF3", "space_group": "Pm-3m", "share_of_atoms": 0.5, "formation_energy_eV_per_atom": -2.729, "structure_is_from": "the Materials Project"}, {"formula": "KCdF3", "space_group": "Pnma", "share_of_atoms": 0.5, "formation_energy_eV_per_atom": -2.707, "structure_is_from": "the Materials Project"}], "energy_above_that_mixture_meV_per_atom": 12}, "structure": {"cell": {"a": 4.429, "c": 8.852}, "sites": [["Cs", "1a", 0, 0, 0], ["K", "1b", 0, 0, 0.5], ["Cd", "2h", 0.5, 0.5, 0.2532], ["F", "1c", 0.5, 0.5, 0], ["F", "1d", 0.5, 0.5, 0.5], ["F", "4i", 0, 0.5, 0.2613]], "relaxed_in": "r²SCAN", "before_relaxation": {"source": "a calculated one, made by putting other elements into a structure from the Materials Project or the Crystallography Open Database and relaxing it with the learned potential PET-OMat", "space_group": "P4/mmm", "cell": {"a": 4.515, "c": 9.019}, "sites": [["Cs", "1a", 0, 0, 0], ["K", "1b", 0, 0, 0.5], ["Cd", "2h", 0.5, 0.5, 0.2533], ["F", "1c", 0.5, 0.5, 0], ["F", "1d", 0.5, 0.5, 0.5], ["F", "4i", 0, 0.5, 0.2602]]}}, "notes_on_the_results": {"notes": ["Through its 6 F, Cd shares corners with 6 Cd (Cd–F–Cd 176 to 180°). That count leaves out Cs and K.", "No moments survive from a start with parallel spins.", "The band gap is indirect, from M to Γ. The least direct gap lies at Γ."]}, "run_times": {"relaxation_and_ground_state": ["r²SCAN single point, 2 runs (10 atoms): 8 s (75 k-points, spin-polarised) and 9 s (216 k-points) on 4 vCPUs (Intel Xeon).", "r²SCAN relaxation (10 atoms, 75 k-points, 5 steps): 13 s on 4 vCPUs (Intel Xeon).", "r²SCAN single point with band energies, 3 runs (10 atoms, 75 k-points): from 7 s (bands at 19 k-points) to 15 s (bands at 58 k-points) on 4 vCPUs (Intel Xeon), summing to 33 s.", "Together these used 4.2 vCPU-minutes."]}}